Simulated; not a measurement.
{"formula": "Co4SbAs3", "space_group": "Pm", "property": "plasma frequency and Fermi velocity", "method": {"name": "r²SCAN", "program": "The DFT code and BoltzTraP2 26.3.1", "known_error": "In our tests on 28 metals, its plasma frequencies missed the measured ones by 13% in the median and were mostly too high, most of all in the magnets Fe and FeSn, at 1.7 and 2.6 times the measured."}, "notes": ["BoltzTraP2 interpolated the bands from 1245 irreducible k-points. The sums over the Fermi surface are at 300 K, without spin–orbit coupling. The plasma frequency is Drude's, unscreened. All electrons are taken to have one mean free path λ, which isn't calculated. Correlations that make electrons heavier are left out.", "These are the figures of the magnetic order that is given, and can change much with that order.", "The remaining notes are on the crystal's structure and ground state.", "r²SCAN puts the magnetic metals Cr, Fe and Co too low in energy beside many of their compounds, so one that has been made can seem unstable, most of all where that element is among its competing phases."], "caution": "The crystal's structure or ground state is in some doubt; see the notes after the results.", "structure": {"cell": {"a": 5.048, "b": 3.614, "c": 6.294, "beta": 90.1}, "sites": [["Co", "1a", 0, 0, 0], ["Co", "1a", 0.4935, 0, 0.012], ["Co", "1b", 0.003, 0.5, 0.4847], ["Co", "1b", 0.4872, 0.5, 0.4663], ["Sb", "1a", 0.7352, 0, 0.6607], ["As", "1a", 0.2351, 0, 0.3251], ["As", "1b", 0.2495, 0.5, 0.8253], ["As", "1b", 0.7557, 0.5, 0.1591]], "relaxed_in": "r²SCAN", "starting_structure": "a calculated one from the Open Quantum Materials Database"}, "values": {"plasma_frequency_eV": 4.06, "rms_fermi_velocity_1e5_m_per_s": 4.34, "resistivity_times_mean_free_path_1e-16_ohm_m2": 13.4, "lowest_plasma_frequency_eV": 3.03, "highest_plasma_frequency_eV": 5.25, "resistivity_times_mean_free_path_along_best_axis_1e-16_ohm_m2": 7.93, "resistivity_times_mean_free_path_along_worst_axis_1e-16_ohm_m2": 22.6, "spin_polarisation_of_current_percent": 1}, "ground_state": {"method": "r²SCAN", "program": "dft", "energy_above_hull_meV_per_atom": 80, "magnetic_order": "ferrimagnetic"}, "notes_on_the_results": {"notes": ["The plasma frequency is 5.25 eV along b, 3.57 along a and 3.03 along c, with a root mean square of 4.06.", "The resistivity times λ is 7.93 × 10⁻¹⁶ Ω m² along b, 18.5 at 2° from the normal to the bc plane and 22.6 at 2° from c, with a harmonic mean of 13.4.", "The mean plasma frequency is 2.89 eV for the spin of the positive moments and 2.86 eV for the spin of the negative moments, which add in squares. In these sums the two spins have 0.24 and 0.24 states per eV and atom, with root-mean-square velocities of 4.39 and 4.30 × 10⁵ m/s. With one relaxation time, the current's spin polarisation is 1%, in favour of the spin of the positive moments.", "The remaining notes are on the crystal's structure and ground state.", "DFT often gives a metal weak moments that the real one lacks, so this one's may not be real."]}, "run_times": {"this_property": ["r²SCAN single point with band energies, 6 runs (8 atoms, 720 k-points, spin-polarised): from 30 s (bands at 320 k-points) to 92 s (bands at 622 k-points) on 16 vCPUs, summing to 5.8 min.", "BoltzTraP2, band interpolation and Boltzmann transport, 3 runs (8 atoms): from 8 s (14 bands, 180 irreducible k-points) to 14 s (15 bands, 1,245 irreducible k-points) on 4 vCPUs (AMD EPYC), summing to 32 s.", "Together these used 95 vCPU-minutes."]}}